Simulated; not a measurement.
{"material": "amorphous SiO₂/largely crystalline HfO₂ with an oxide layer of 75% Pm and 25% Pb", "family": "dipole layers between amorphous silica and largely crystalline hafnia", "design": {"dopant": "Pm", "codopant": "Pb", "share": 25}, "added_cations_1e14_per_cm2": {"Pb": 1.81, "Pm": 5.44}, "method": "Learned potentials made this structure. NEP89 quenched the two films, and PET-MAD relaxed them, and then, with every mass set to 25 u, melted the middle of the stack at 5000 K, held it at 3200 K for 4.5 ps, cooled it to 1400 K in 9 ps and then to 100 K, and relaxed it. r²SCAN in our DFT code at 500 eV (PAW, Γ point, dipole correction) then relaxed it for up to 12 steps, towards 0.12 eV/Å. Atoms tagged 0 stayed where the potentials put them, and those tagged 2 moved as one body. The undoped stacks' and crystalline oxides' values were calculated beforehand in our DFT code, with the same PAW files. A threshold shift is the vacuum step of a blank, which is the same stack with a layer of HfO₂, less this stack's. The learned potential is poor for open 4f shells, so it melted La in place of Pm, and only the DFT relaxation tells the two apart. There Pm is trivalent, with its 4f electrons held in the core, so their levels are left out of the gap.", "check_against_measurements": "This method missed its check: for six elements, differences between mean shifts were 0.32 V off, where 0.25 was allowed and predicting no change gives 0.44. That supports a large change's direction, and not its size. The other quantities are unchecked. No measured shift was compared for Pb. No measured shift was compared for Pm.", "limits": "There is no silicon channel, gate metal or fixed charge, and the layer was put at the interface by hand. The potentials have no explicit long-range electrostatics. PET-MAD's energies favour large dipoles more than r²SCAN's do, so it probably exaggerates differences between layers. The slab's free faces can set its gap. The melt's height is fixed by an assumed volume for each oxide, which the added thickness mostly repeats.", "note": "This is one small glass. Its step scatters from glass to glass by 0.6 to 1.2 V, depending on the layer, so only the mean of many is a prediction. A state's shares are as our DFT code divides it among the atoms, and another division would give other shares.", "caution": "Some of these results are doubtful; see the notes after them.", "zero_of_the_shifts": "The blank only adds HfO₂ to HfO₂, which should shift nothing, yet its vacuum step lies 0.26 ± 0.05 V from that of the stack with no layer, for an unknown cause. So the zero of these shifts is unsure by about that much, and those from the blank were mostly more negative than the measured ones.", "threshold_shift_of_all_cells_V": {"mean": -0.621, "standard_error": 0.069, "cells": 128, "mean_from_the_stack_with_no_layer": -0.356}, "r2SCAN": {"vacuum_step_hafnia_less_silica_eV": -0.715, "slab_gap_eV": 3.757, "highest_filled_state_shares": {"O": 0.94, "Si": 0.0, "Hf": 0.05, "Pb": 0.0, "Pm": 0.0}, "lowest_empty_state_shares": {"O": 0.43, "Si": 0.02, "Hf": 0.05, "Pb": 0.41, "Pm": 0.1}, "threshold_shift_V": -1.147, "largest_force_left_eV_per_angstrom": 0.108, "dopants": {"Pb": {"effective_coordination_number": 3.38, "oxygen_bond_angstrom": 2.411, "share_of_its_oxygens_on_Si": 0.86, "share_of_its_oxygens_on_Hf": 0.29}, "Pm": {"effective_coordination_number": 5.45, "oxygen_bond_angstrom": 2.374, "share_of_its_oxygens_on_Si": 0.38, "share_of_its_oxygens_on_Hf": 0.73}}, "Si_O_Si_bridges": 40, "oxygens_on_one_Si": 17, "O_O_bonds": 0}, "structure_from_the_learned_potentials": {"cell_angstrom": [10.5, 10.5, 29.0], "elements": "O O O O Si O Si O O O O O Si O O Si Si Si O Si Si O O O Si O Si O O Si O O O Si O O O O O Si Si O O Si O O O O O Si Si O O O O O O Si Si O Si O O O Si Si O O Si O O Si O Hf Hf O O O O O O O O O O O O Hf O O Hf Hf O O O Hf Hf O O Hf O Hf Hf O Hf Hf Hf Hf O O Hf O Hf O O O O O O O O O O Hf O O O O Hf Hf Hf Hf O O O O Hf O Hf O O Hf O O O O O O O Pb Pm O Pm Pm O O O O Pb Pm Pm Pm O", "tags": "0100111100100001010001101111000100100000111011001000101111110001101011012121122222111221122212221112111211211122221211112111212221121222222121111111111111111111111", "positions_angstrom": [[7.958, 3.794, 7.435], [6.291, 8.786, 9.836], [5.118, 6.359, 5.135], [9.864, 5.05, 5.884], [2.901, 9.663, 9.346], [0.848, 2.851, 9.57], [4.654, 4.255, 10.108], [6.917, 7.086, 12.284], [9.252, 0.925, 7.586], [0.346, 1.408, 5.453], [5.535, 4.625, 16.172], [6.62, 9.999, 7.449], [1.799, 3.466, 8.397], [5.679, 4.941, 7.224], [5.818, 0.955, 5.276], [7.208, 8.474, 13.068], [1.825, 1.175, 6.131], [7.057, 5.984, 11.108], [1.164, 7.209, 6.342], [4.845, 2.131, 5.826], [5.746, 4.946, 5.591], [5.986, 3.514, 9.464], [4.037, 3.783, 11.515], [1.703, 10.051, 6.136], [0.929, 1.353, 10.268], [5.555, 5.668, 10.479], [8.317, 4.294, 13.391], [7.119, 4.171, 14.502], [5.318, 7.782, 7.464], [0.31, 5.913, 6.916], [3.46, 8.271, 5.79], [1.066, 9.197, 12.434], [8.858, 8.914, 8.615], [5.643, 9.071, 8.398], [2.774, 8.668, 10.651], [2.117, 8.838, 8.215], [7.311, 4.863, 5.126], [4.976, 3.59, 5.074], [1.847, 2.175, 7.419], [2.095, 8.552, 6.616], [9.368, 7.446, 9.265], [7.67, 9.588, 11.933], [7.612, 0.523, 9.78], [9.296, 1.217, 5.957], [9.372, 5.438, 13.779], [3.278, 4.003, 9.08], [4.357, 10.012, 8.716], [9.771, 6.56, 7.941], [8.19, 6.583, 10.042], [6.4, 3.652, 7.908], [5.002, 7.804, 5.864], [8.697, 2.614, 5.381], [10.158, 0.381, 9.939], [8.28, 0.032, 5.407], [9.101, 2.859, 13.653], [7.627, 4.622, 11.913], [0.16, 7.671, 10.302], [8.916, 0.039, 8.912], [6.648, 10.121, 10.762], [8.58, 8.433, 13.932], [6.719, 10.214, 5.812], [3.318, 1.574, 5.553], [5.481, 2.404, 7.337], [0.955, 1.64, 11.838], [2.602, 1.593, 15.294], [8.514, 4.124, 5.938], [2.258, 0.584, 9.746], [6.064, 8.851, 5.187], [7.192, 4.834, 16.216], [5.909, 8.864, 13.932], [1.253, 4.799, 7.648], [1.382, 8.004, 11.39], [6.185, 2.498, 22.102], [6.402, 9.213, 19.653], [7.65, 2.495, 23.494], [3.52, 1.356, 13.974], [2.419, 4.348, 13.876], [0.932, 5.998, 22.105], [0.932, 9.502, 22.102], [0.935, 2.501, 22.111], [8.908, 9.511, 21.904], [3.696, 7.752, 23.861], [7.204, 5.124, 17.918], [9.627, 8.064, 16.759], [0.785, 7.1, 14.946], [6.502, 4.243, 23.924], [3.659, 9.512, 21.905], [9.377, 0.79, 18.36], [5.525, 9.261, 17.915], [3.694, 4.25, 23.871], [5.072, 7.746, 22.395], [7.655, 5.995, 23.493], [7.455, 6.398, 15.731], [1.257, 7.751, 23.914], [8.91, 2.499, 21.912], [5.066, 0.748, 22.394], [9.778, 2.557, 15.549], [2.604, 8.496, 18.789], [1.068, 2.0, 14.989], [10.316, 0.751, 22.396], [5.683, 0.678, 20.145], [9.298, 7.025, 15.065], [1.483, 9.715, 19.919], [6.508, 7.746, 23.92], [3.917, 4.331, 17.392], [2.549, 6.309, 14.262], [7.655, 9.5, 23.49], [1.287, 2.644, 19.707], [0.044, 0.867, 20.225], [2.524, 0.936, 19.487], [2.404, 5.998, 23.49], [6.182, 9.497, 22.105], [2.403, 2.499, 23.499], [8.942, 4.25, 23.868], [9.942, 5.99, 18.448], [1.25, 0.748, 23.923], [5.177, 2.756, 18.262], [4.609, 5.97, 18.425], [8.222, 9.785, 18.94], [8.025, 2.216, 18.791], [8.942, 0.747, 23.869], [0.331, 7.921, 20.254], [2.527, 4.048, 18.932], [6.252, 5.867, 19.66], [6.499, 0.748, 23.92], [2.589, 0.239, 16.21], [3.692, 0.751, 23.867], [1.254, 4.252, 23.926], [10.32, 7.751, 22.392], [6.378, 2.669, 19.861], [9.413, 7.887, 18.751], [10.318, 4.248, 22.4], [5.2, 7.667, 20.333], [8.909, 6.001, 21.908], [8.946, 7.752, 23.861], [3.662, 5.996, 21.908], [2.403, 9.503, 23.489], [3.659, 2.503, 21.913], [5.067, 4.244, 22.399], [7.592, 7.437, 19.492], [6.183, 5.994, 22.109], [9.049, 4.244, 18.723], [5.138, 4.261, 20.37], [0.302, 9.72, 18.3], [10.491, 4.059, 20.28], [3.386, 2.706, 16.197], [3.267, 8.285, 14.845], [4.54, 6.058, 14.013], [0.073, 2.62, 18.05], [1.56, 4.156, 11.882], [2.544, 6.318, 19.789], [5.334, 0.172, 11.463], [4.224, 0.699, 17.93], [1.551, 8.63, 16.531], [8.719, 4.041, 16.473], [2.995, 5.855, 16.318], [7.629, 4.343, 20.176], [9.168, 0.933, 16.34], [10.016, 0.204, 12.912], [3.842, 9.767, 13.006], [4.724, 3.791, 13.822], [5.179, 7.321, 15.916], [1.927, 6.723, 12.219]]}, "structure_after_r2SCAN": {"cell_angstrom": [10.5, 10.5, 29.0], "elements": "O O O O Si O Si O O O O O Si O O Si Si Si O Si Si O O O Si O Si O O Si O O O Si O O O O O Si Si O O Si O O O O O Si Si O O O O O O Si Si O Si O O O Si Si O O Si O O Si O Hf Hf O O O O O O O O O O O O Hf O O Hf Hf O O O Hf Hf O O Hf O Hf Hf O Hf Hf Hf Hf O O Hf O Hf O O O O O O O O O O Hf O O O O Hf Hf Hf Hf O O O O Hf O Hf O O Hf O O O O O O O Pb Pm O Pm Pm O O O O Pb Pm Pm Pm O", "tags": "0100111100100001010001101111000100100000111011001000101111110001101011012121122222111221122212221112111211211122221211112111212221121222222121111111111111111111111", "positions_angstrom": [[7.958, 3.794, 7.435], [6.287, 8.81, 9.832], [5.118, 6.359, 5.135], [9.864, 5.05, 5.884], [2.894, 9.684, 9.342], [0.819, 2.86, 9.541], [4.627, 4.303, 10.058], [6.783, 7.195, 12.154], [9.252, 0.925, 7.586], [0.346, 1.408, 5.453], [5.305, 4.765, 15.898], [6.62, 9.999, 7.449], [1.799, 3.466, 8.397], [5.679, 4.941, 7.224], [5.818, 0.955, 5.276], [7.084, 8.551, 12.992], [1.825, 1.175, 6.131], [6.958, 6.091, 10.987], [1.164, 7.209, 6.342], [4.845, 2.131, 5.826], [5.746, 4.946, 5.591], [5.968, 3.535, 9.458], [4.026, 3.872, 11.476], [1.703, 10.051, 6.136], [0.895, 1.366, 10.247], [5.475, 5.76, 10.321], [8.196, 4.466, 13.228], [6.917, 4.358, 14.258], [5.318, 7.782, 7.464], [0.31, 5.913, 6.916], [3.46, 8.271, 5.79], [1.007, 9.334, 12.376], [8.858, 8.914, 8.615], [5.643, 9.071, 8.398], [2.747, 8.727, 10.669], [2.117, 8.838, 8.215], [7.311, 4.863, 5.126], [4.976, 3.59, 5.074], [1.847, 2.175, 7.419], [2.095, 8.552, 6.616], [9.346, 7.466, 9.24], [7.565, 9.713, 11.918], [7.564, 0.559, 9.726], [9.296, 1.217, 5.957], [9.208, 5.642, 13.632], [3.27, 4.007, 9.037], [4.357, 10.012, 8.716], [9.771, 6.56, 7.941], [8.13, 6.639, 9.956], [6.4, 3.652, 7.908], [5.002, 7.804, 5.864], [8.697, 2.614, 5.381], [10.117, 0.401, 9.937], [8.28, 0.032, 5.407], [9.032, 3.078, 13.512], [7.542, 4.729, 11.738], [0.11, 7.751, 10.264], [8.886, 0.04, 8.907], [6.574, 10.193, 10.718], [8.461, 8.482, 13.83], [6.719, 10.214, 5.812], [3.318, 1.574, 5.553], [5.481, 2.404, 7.337], [0.92, 1.694, 11.808], [2.469, 1.747, 15.074], [8.514, 4.124, 5.938], [2.221, 0.604, 9.705], [6.064, 8.851, 5.187], [6.954, 5.018, 15.94], [5.758, 8.951, 13.827], [1.253, 4.799, 7.648], [1.298, 8.114, 11.358], [5.886, 2.866, 21.761], [6.132, 9.554, 19.317], [7.351, 2.864, 23.154], [3.481, 1.554, 13.816], [2.252, 4.463, 13.827], [0.633, 6.367, 21.764], [0.633, 9.871, 21.761], [0.636, 2.87, 21.771], [8.609, 9.88, 21.564], [3.397, 8.12, 23.52], [6.925, 5.251, 17.654], [9.463, 8.555, 16.444], [0.625, 7.178, 14.946], [6.203, 4.612, 23.583], [3.36, 9.881, 21.565], [9.145, 1.105, 18.058], [5.234, 9.613, 17.623], [3.395, 4.618, 23.531], [4.773, 8.115, 22.055], [7.356, 6.364, 23.153], [7.187, 6.613, 15.545], [0.958, 8.119, 23.573], [8.611, 2.868, 21.572], [4.767, 1.117, 22.053], [9.744, 2.847, 15.417], [2.346, 8.819, 18.474], [0.924, 2.038, 14.709], [10.017, 1.12, 22.056], [5.424, 1.014, 19.821], [9.138, 7.133, 15.052], [1.209, 10.059, 19.605], [6.208, 8.115, 23.579], [3.72, 4.536, 17.17], [2.356, 6.46, 14.134], [7.356, 9.868, 23.15], [1.072, 3.017, 19.408], [-0.211, 1.233, 19.897], [2.266, 1.285, 19.176], [2.105, 6.367, 23.15], [5.883, 9.866, 21.765], [2.104, 2.868, 23.158], [8.643, 4.619, 23.527], [9.517, 6.354, 17.931], [0.951, 1.117, 23.582], [4.954, 2.996, 17.984], [4.529, 6.293, 18.04], [7.956, 10.131, 18.592], [7.823, 2.552, 18.508], [8.642, 1.116, 23.528], [-0.013, 8.321, 19.912], [2.323, 4.444, 18.704], [6.116, 6.178, 19.359], [6.2, 1.117, 23.579], [2.494, 0.389, 15.981], [3.393, 1.12, 23.527], [0.955, 4.621, 23.585], [10.02, 8.12, 22.051], [6.162, 3.004, 19.554], [9.151, 8.264, 18.396], [10.019, 4.616, 22.059], [4.881, 7.977, 19.983], [8.61, 6.37, 21.567], [8.647, 8.121, 23.52], [3.363, 6.364, 21.567], [2.104, 9.871, 23.148], [3.36, 2.872, 21.573], [4.768, 4.613, 22.058], [7.314, 7.802, 19.116], [5.884, 6.363, 21.768], [8.818, 4.546, 18.404], [4.888, 4.628, 20.017], [0.114, 10.115, 17.953], [10.23, 4.407, 19.923], [3.131, 2.884, 16.049], [3.065, 8.457, 14.643], [4.337, 6.211, 13.838], [-0.1, 2.96, 17.676], [1.333, 4.193, 11.879], [2.751, 6.749, 19.386], [5.226, 0.227, 11.36], [3.957, 0.998, 17.716], [1.383, 8.884, 16.301], [8.514, 4.316, 16.187], [2.839, 6.105, 16.174], [7.427, 4.677, 19.915], [8.938, 1.269, 16.055], [9.899, 0.326, 12.895], [3.772, 9.938, 12.939], [4.548, 3.973, 13.692], [4.942, 7.444, 15.677], [1.741, 6.787, 12.149]]}, "notes_on_the_results": {"known_limit": "Where our DFT code holds a lanthanide's 4f shell in the core, it uses pslibrary's PAW files with an added f projector. That projector was set by agreement with VASP, so a repeat in VASP isn't wholly independent. "}, "run_times": ["melt and quench of 2 cells with the learned potential PET-MAD, 64 runs (163 atoms): 2,333 to 4,987 s each on 4 vCPUs (AMD EPYC, Intel Xeon).", "r²SCAN relaxation in our DFT code, 128 runs (163 atoms): 156 to 1,598 s each on 16 vCPUs (AMD EPYC, Intel Xeon).", "HSE06 single point in our DFT code, 4 runs (163 atoms): 1,265 to 1,348 s each on 16 vCPUs (AMD EPYC, Intel Xeon)."]}